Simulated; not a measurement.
{"formula": "BiAlCl6", "space_group": "P2_1/c", "property": "lattice thermal conductivity", "of": {"temperature_K": 600}, "method": {"name": "the phonons' Boltzmann equation with three-phonon, four-phonon and isotope scattering, and wave-like tunnelling between branches, on forces from r²SCAN+rVV10", "program": "The DFT code, phono3py 4.13 and FourPhonon 1.3, with our own scripts for the force constants", "known_error": "In our tests near 300 K, some in PBEsol, crystals that were too anharmonic for this method or had imaginary modes came out at 0.3 to 4 times the measured value."}, "notes": ["An element's sites are numbered in the order in which the structure lists them.", "Wavevectors q are in the reciprocal axes of the conventional cell.", "The vibrations are calculated without spin–orbit coupling, which can shift them with such heavy atoms.", "The remaining notes are on the crystal's structure and ground state.", "Without spin–orbit coupling, the gap in r²SCAN+rVV10 of a compound of Pb, Bi or Po can be far wider than the real one, as it is in PbTe and Bi₂Te₃.", "With spin–orbit coupling a gap in r²SCAN+rVV10 is usually too narrow, so it needn't be nearer the real one than the gap without."], "caution": "Some of these results are doubtful; see the notes after them.", "structure": {"cell": {"a": 7.638, "b": 11.821, "c": 10.083, "beta": 93.3}, "sites": [["Bi", "4e", 0.1896, 0.0375, 0.1518], ["Al", "4e", 0.5014, 0.2296, 0.7769], ["Cl", "4e", 0.0171, 0.571, 0.178], ["Cl", "4e", 0.009, 0.6379, 0.5432], ["Cl", "4e", 0.2539, 0.2109, 0.6665], ["Cl", "4e", 0.2814, 0.6632, 0.8261], ["Cl", "4e", 0.4799, 0.5938, 0.1752], ["Cl", "4e", 0.506, 0.1304, 0.9555]], "relaxed_in": "r²SCAN+rVV10", "starting_structure": "a measured one from the Crystallography Open Database"}, "values": {"conductivity_W_per_m_K": null}, "ground_state": {"method": "r²SCAN+rVV10", "program": "dft", "energy_above_hull_meV_per_atom": 12, "magnetic_order": "none"}, "notes_on_the_results": {"notes": ["The conductivity isn't settled, since at 600 K the calculated widths of its phonons are on average 18.2% of their frequencies, counting none as over 100%, and we trust this perturbation theory only up to 8%. Without four-phonon scattering, whose calculated rates are unsure once they are so high, the mean width would be 9.8%. The fitted force constants give no imaginary phonon.", "Much of the heat would pass by tunnelling between modes, which this method overestimates in a crystal of weakly bound layers, chains or molecules. The solution itself came to 0.31 W/(m K), as a mean over directions. That and the figures below may be far off, and count as no values. In our tests, crystals that were too anharmonic mostly came out at 0.4 to 0.9 times their measured conductivities, but CuI at 4 times. The force constants were fitted to the forces in 70 randomly displaced supercells, with Born charges found by perturbation theory with r²SCAN.", "By direction, the solution came to 0.32 W/(m K) along a, 0.32 along b and 0.29 along c, and its principal values are 0.26, 0.32 and 0.36. The lowest lies 34° from c. The lowest isn't settled, since much of it is tunnelling between modes, which this method overestimates across weakly bound layers or chains.", "The heat capacity is 1.42 MJ/(m³ K). In displacements as large as classical thermal motion's, the cubic forces are 27% of the harmonic ones. The strongest bonds set that figure, which says little of a loosely held atom. Over all the modes, most of which carry little heat, the phonons' widths are on average 18.2% of their frequencies, and would be 9.8% without four-phonon scattering. Four-phonon collisions make 33% of the scattering of those that carry the heat.", "Half of the heat is carried by phonons below 19 cm⁻¹, and nine tenths below 125, in a spectrum that reaches 531 and whose widest gap runs from 351 to 462. Half is carried by free paths of over 2.7 nm, in modes that hold 0.50% of the heat capacity. Half is carried by phonons that are faster than 1.2 km/s, and half by those that live longer than 2.1 ps. These medians follow whichever modes still carry the heat, so more scattering can raise them.", "By frequency, in steps of 25 cm⁻¹ from zero, the shares of the heat are 63, 17, 5, 2, 3, 1, 2, 2 and 2%, with 4% above 225. By branch, counted from the lowest at each wavevector, the first 6 carry 17, 25, 21, 6, 4 and 1%, and the other 90 together 25%.", "These are the 8 modes with the largest shares of the heat on this mesh of 175 wavevectors, each with its number of equivalent wavevectors, its frequency, speed and lifetime, and their joint share: branch 3 at q = (1/7, 0, 0), ×2, 18 cm⁻¹, 2.8 km/s, 5.2 ps, 5.3%; branch 3 at q = (0, 1/5, 0), ×2, 16 cm⁻¹, 2.7 km/s, 5.4 ps, 4.5%; branch 3 at q = (0, 0, 1/5), ×2, 14 cm⁻¹, 2.4 km/s, 5.1 ps, 4.0%; branch 2 at q = (0, 1/5, 0), ×2, 10 cm⁻¹, 1.8 km/s, 11 ps, 3.7%; branch 2 at q = (1/7, 0, 0), ×2, 10 cm⁻¹, 1.6 km/s, 8.7 ps, 2.9%; branch 2 at q = (0, 0, 1/5), ×2, 10 cm⁻¹, 1.5 km/s, 8.8 ps, 2.9%; branch 2 at q = (1/7, 1/5, 0), ×4, 13 cm⁻¹, 1.5 km/s, 6.0 ps, 2.8%; branch 1 at q = (0, 1/5, 0), ×2, 7 cm⁻¹, 1.2 km/s, 13 ps, 2.1%. The modes nearest Γ also stand for the longer waves that the mesh misses, so their shares, and those of the lowest frequencies, depend on the mesh. The four-phonon rates are sampled at random, so the lifetime and share of a mode that is scattered mostly that way can be far off.", "It would be 15% higher without four-phonon scattering, the same with one isotope of each element, and the same by relaxation times. Tunnelling between modes gives 76% of it, or 0.24 W/(m K), which is left out of the shares of the heat above. Our own correction for the longest sound waves, which phono3py's mesh samples poorly, gives 4% of the conductivity. In grains of 100 nm, whose walls scatter every phonon, it is 0.31 W/(m K), or 100% as much. That includes 0.24 W/(m K) of tunnelling, which was calculated again with the walls' scattering added to the modes' widths. Of the heat in those grains, tunnelling aside, half is carried below 20 cm⁻¹ and nine tenths below 133, and the lowest three branches carry 61%. Tunnelling isn't calculated again for the mean values without four-phonon scattering and with one isotope of each element, but is held at 0.24 W/(m K).", "By the fitted force constants, the lowest optical mode at Γ is 22 cm⁻¹, with 56% of its kinetic energy on Cl (22% on Cl1 and 17% on Cl2) and 42% on Bi; and the lowest mode of the waves that double the cell, at q = (0, 1/2, 0), is 16 cm⁻¹, moving the atoms mostly along c, with 48% of its kinetic energy on Bi and 48% on Cl (12% on Cl1 and 11% on Cl2). Under 40 cm⁻¹ the fit can be off by tens of cm⁻¹, and can hide a weak instability. A mode can be low because its atoms are heavy, so these shares needn't show which atom is held most loosely.", "At 600 K its phonons are strongly damped. Heat then also shifts their frequencies, which is left out, and can change the value by a third or more.", "A separate calculation of its harmonic spectrum, by frozen waves, found no imaginary mode at its own wavevectors."]}, "run_times": {"this_property": ["Drawing of randomly displaced supercells: 3 s on 4 vCPUs (Intel Xeon).", "r²SCAN+rVV10 single point, 74 runs: from 8 s (96 atoms, 1 k-point) to 85 s (160 atoms, 2 k-points) on 16 vCPUs, summing to 26 min.", "r²SCAN DFPT permittivity and Born charges with their ground state (32 atoms, 12 k-points, further k-points of its own for the field's response): 40 s on 16 vCPUs (AMD EPYC).", "phono3py and FourPhonon, phonon Boltzmann transport with three-phonon scattering and randomly sampled four-phonon processes, after a fit of force constants to given forces (32 atoms, 175 three-phonon q-points): 9.2 min on 16 vCPUs (AMD EPYC).", "Together these used 9.6 vCPU-hours."]}}